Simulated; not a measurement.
{"formula": "V3Sn", "space_group": "Pm-3n", "property": "relaxed structure and ground state", "method": {"name": "AM05", "program": "VASP 6.6.1", "in_general": "The crystal is relaxed with density functional theory in VASP, a plane-wave PAW code, using AM05, a GGA functional, with spin. DFT starts from a learned potential's guess (PET-MAD or PET-OMat) where that lies near the starting structure, and from the starting structure too where the guess goes far. A few collinear magnetic orders are tried wherever a moment survives, and the relaxation keeps the starting symmetry unless such an order lowers it. All this is at 0 K, for perfectly ordered crystals, without zero-point energy, spin–orbit coupling, a Hubbard U or long-range dispersion forces. VASP gives the energies, forces and stresses, and our own optimiser moves the atoms and the cell, with the stress corrected for the finite cutoff."}, "values": {"volume_Å3_per_atom": 14.66, "density_g_per_cm3": 7.69, "formation_energy_eV_per_atom": -0.12, "band_gap_eV": 0.0, "magnetic_order": "none"}, "structure": {"cell": {"a": 4.895}, "sites": [["V", "6c", 0.25, 0, 0.5], ["Sn", "2a", 0, 0, 0]], "relaxed_in": "AM05", "starting_structure": "a measured one from the Crystallography Open Database", "before_relaxation": {"space_group": "Pm-3n", "cell": {"a": 4.97}, "sites": [["V", "6c", 0.25, 0, 0.5], ["Sn", "2a", 0, 0, 0]]}}, "measured": ["Measured at an unlisted temperature: a = 4.970 Å (Kanematsu, Transactions of the Japan Institute of Metals, 1986; COD 1540204). The relaxed volume is 4.5% smaller."], "notes_on_the_results": {"notes": ["Relaxed V₃Sn: space group Pm-3n, 8 atoms in the primitive cell, 14.66 Å³ per atom, 7.69 g/cm³", "Neighbours: V has 10 V (2 at 2.45 and 8 at 3.00 Å) and 4 Sn at 2.74 Å. Sn has 12 V at 2.74 Å [icosahedron].", "Formation energy: −0.120 eV per atom, from bcc V (space group Im-3m) and grey Sn (space group Fd-3m).", "Magnetism: no moments. No lower state came from starting with parallel or opposed spins. The first, coarse run had moments, which died in the relaxation.", "Band gap (AM05): none, so it is a metal. The density of states at the Fermi level, averaged over about 0.1 eV, is 1.74 per eV per atom."]}, "run_times": {"this_calculation": ["VASP, AM05 single point, 6 runs (8 atoms): from 37 s (256 k-points, light settings) to 76 s (256 k-points, spin-polarised, light settings) on 16 vCPUs (AMD EPYC), summing to 5.9 min.", "VASP, AM05 single point, 3 runs (16 atoms, 128 k-points, spin-polarised, light settings): 4.2 to 5.2 min each on 32 vCPUs (AMD EPYC), summing to 14 min.", "The learned potential PET-OMat, finite-difference Hessian to precondition DFT's relaxation, 2 runs (8 atoms): 9 to 10 s each on 4 vCPUs (AMD EPYC).", "VASP, AM05 relaxation, 2 runs (8 atoms, 256 k-points, spin-polarised, 3 steps): 2.2 to 2.4 min each on 16 vCPUs.", "VASP, AM05 single point with band energies (8 atoms, 500 k-points, bands at 72 k-points): 95 s on 16 vCPUs (AMD EPYC).", "Together these used 11 vCPU-hours."]}}